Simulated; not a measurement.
{"formula": "Ag3(AsO4)2", "space_group": "P-1", "property": "plasma frequency and Fermi velocity", "method": {"name": "r²SCAN", "program": "The DFT code and BoltzTraP2 26.3.1", "known_error": "In our tests on 28 metals, its plasma frequencies missed the measured ones by 13% in the median and were mostly too high, most of all in the magnets Fe and FeSn, at 1.7 and 2.6 times the measured."}, "notes": ["BoltzTraP2 interpolated the bands from 1622 irreducible k-points. The sums over the Fermi surface are at 300 K, without spin–orbit coupling. The plasma frequency is Drude's, unscreened. All electrons are taken to have one mean free path λ, which isn't calculated. Correlations that make electrons heavier are left out.", "These are the figures of the magnetic order that is given, and can change much with that order.", "The remaining notes are on the crystal's structure and ground state.", "Without a U, r²SCAN can turn an insulating oxide or halide with moments into a metal.", "r²SCAN can give a metal moments that are too large, or that the real one lacks, and can choose the wrong order."], "caution": "Some of these results are doubtful; see the notes after them.", "values": {"plasma_frequency_eV": 1.37, "rms_fermi_velocity_1e5_m_per_s": 2.54, "resistivity_times_mean_free_path_1e-16_ohm_m2": 70.5, "lowest_plasma_frequency_eV": 0.61, "highest_plasma_frequency_eV": 1.91, "resistivity_times_mean_free_path_along_best_axis_1e-16_ohm_m2": 40.0, "resistivity_times_mean_free_path_along_worst_axis_1e-16_ohm_m2": 270, "spin_polarisation_of_current_percent": -100}, "structure": {"cell": {"a": 5.012, "b": 5.919, "c": 6.826, "alpha": 73.35, "beta": 83.82, "gamma": 69.9}, "sites": [["Ag", "1a", 0, 0, 0], ["Ag", "2i", 0.276, 0.2434, 0.3229], ["As", "2i", 0.3778, 0.3307, 0.7804], ["O", "2i", 0.2052, 0.6266, 0.6639], ["O", "2i", 0.2301, 0.22, 0.0155], ["O", "2i", 0.291, 0.6805, 0.1683], ["O", "2i", 0.3681, 0.1298, 0.6482]], "relaxed_in": "r²SCAN", "starting_structure": "a calculated one from the Open Quantum Materials Database"}, "ground_state": {"method": "r²SCAN", "program": "dft", "energy_above_hull_meV_per_atom": 40, "magnetic_order": "ferromagnetic"}, "notes_on_the_results": {"notes": ["The plasma frequency is 1.91 eV at 19° from [101], 1.26 at 19° from [1−1−1] and 0.61 at 23° from [110], with a root mean square of 1.37.", "The resistivity times λ is 40.0 × 10⁻¹⁶ Ω m² at 19° from [1−11], 72.2 at 16° from [1−1−1] and 270 at 21° from [11−1], with a harmonic mean of 70.5.", "The mean plasma frequency is 0.02 eV for the majority spin and 1.37 eV for the minority spin, which add in squares. In these sums the two spins have 0.00 and 0.15 states per eV and atom. With one relaxation time, the current's spin polarisation is 100%, in favour of the minority spin.", "In this method it has few carriers, whose number rests on a slight overlap of the bands, so these figures are only rough."]}, "run_times": {"this_property": ["r²SCAN single point with band energies, 7 runs (13 atoms, 640 k-points, spin-polarised): from 57 s (bands at 212 k-points) to 80 s (bands at 540 k-points) on 16 vCPUs (AMD EPYC), summing to 8.1 min.", "BoltzTraP2, band interpolation and Boltzmann transport, 3 runs (13 atoms, 6 bands): from 5 s (212 irreducible k-points) to 18 s (1,622 irreducible k-points) on 4 vCPUs (AMD EPYC), summing to 29 s.", "Together these used 2.2 vCPU-hours."]}}